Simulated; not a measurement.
{"formula": "Rb2CuBr2Cl4", "space_group": "I4/mmm", "property": "band gap", "method": {"name": "HSE06, without phonons or spin–orbit coupling", "program": "dft", "known_error": "In our tests on 44 magnetic insulators of 3d metals, HSE06 missed the measured gap, mostly an edge of absorption, by 0.7 eV on average, and was usually too wide."}, "notes": ["Whether the gap is direct is judged in the zone of the magnetic cell, which is twice as large as the crystal's primitive cell and folds its bands.", "The remaining notes are on the crystal's structure and ground state.", "r²SCAN+rVV10 can choose the wrong magnetic order, or give one to a crystal that really has none."], "caution": "The crystal's structure or ground state is in some doubt; see the notes after the results.", "values": {"band_gap_eV": 1.73, "gap_type": "indirect", "least_direct_gap_eV": 1.86, "sizes_of_the_largest_moments_within_atomic_spheres_μB": {"Cu": 0.59}}, "structure": {"cell": {"a": 7.806, "c": 8.16}, "sites": [["Rb", "4d", 0, 0.5, 0.25], ["Cu", "2a", 0, 0, 0], ["Br", "4e", 0, 0, 0.3551], ["Cl", "8h", 0.2045, 0.2045, 0]], "relaxed_in": "r²SCAN+rVV10", "starting_structure": "a calculated one from the Alexandria database"}, "ground_state": {"method": "r²SCAN+rVV10", "program": "dft", "energy_above_hull_meV_per_atom": 56, "band_gap_eV": 0.67, "magnetic_order": "antiferromagnetic", "kind_of_order_is_decided_in_this_method": false}, "notes_on_the_results": {"notes": ["The remaining notes are on the crystal's structure and ground state.", "The magnetic order is undecided, since the lowest states are too close to rank with confidence."]}, "run_times": {"this_property": ["HSE06 single point with band energies (18 atoms, 18 k-points, bands at 5 k-points, spin-polarised): 33 s on 16 vCPUs (Intel Xeon)."]}}